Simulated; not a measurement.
{"formula": "K3CaCr2O8H", "space_group": "C2/m", "property": "band gap", "method": {"name": "HSE06, without phonons or spin–orbit coupling", "program": "dft", "known_error": "In our tests on 44 magnetic insulators of 3d metals, HSE06 missed the measured gap, mostly an edge of absorption, by 0.7 eV on average, and was usually too wide."}, "notes": ["Whether the gap is direct is judged in the zone of the magnetic cell, which is twice as large as the crystal's primitive cell and folds its bands.", "The remaining notes are on the crystal's structure and ground state.", "r²SCAN+U can choose the wrong magnetic order, or give one to a crystal that really has none."], "values": {"band_gap_eV": 2.47, "gap_type": "direct", "least_direct_gap_eV": 2.47, "sizes_of_the_largest_moments_within_atomic_spheres_μB": {"Cr": 0.77}}, "structure": {"cell": {"a": 10.183, "b": 5.913, "c": 7.576, "beta": 92.6}, "sites": [["K", "2a", 0, 0, 0], ["K", "4i", 0.3353, 0, 0.3218], ["Ca", "2c", 0, 0, 0.5], ["Cr", "4i", 0.3319, 0, 0.7594], ["O", "4i", 0.1675, 0, 0.7209], ["O", "4i", 0.3818, 0, 0.9807], ["O", "8j", 0.1057, 0.265, 0.3319], ["H", "2b", 0, 0.5, 0]], "relaxed_in": "r²SCAN+U (U = 1 eV on Cr)", "starting_structure": "a calculated one from the Open Quantum Materials Database"}, "ground_state": {"method": "r²SCAN+U", "program": "dft", "energy_above_hull_meV_per_atom": 67, "band_gap_eV": 0.67, "magnetic_order": "antiferromagnetic"}, "run_times": {"this_property": ["HSE06 single point with band energies (30 atoms, 18 k-points, bands at 7 k-points, spin-polarised): 2.2 min on 16 vCPUs (Intel Xeon)."]}}